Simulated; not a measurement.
{"formula": "BaScMgPt2", "space_group": "I-4m2", "property": "electric field gradients and quadrupole couplings", "method": {"name": "r²SCAN", "program": "dft", "known_error": "These runs use's own PAW data, which differ from the ground state's."}, "notes": ["The gradients are for atoms at rest. Vzz is the tensor's principal value of largest size. A coupling is the size of eQVzz/h, for the isotope's tabulated quadrupole moment Q (Stone, IAEA, INDC(NDS)-0833, 2021).", "Spin–orbit coupling is left out, which can move the gradients at and beside Pt. In our tests it moved some heavy elements' by next to nothing, and Bi's in Bi₂Se₃ by over half.", "We haven't compared a gradient at Pt with measurement, so the known error doesn't cover it."], "caution": "Some of these results are doubtful; see the notes after them.", "structure": {"cell": {"a": 4.421, "c": 12.015}, "sites": [["Ba", "2a", 0, 0, 0], ["Sc", "2c", 0, 0.5, 0.25], ["Mg", "2d", 0, 0.5, 0.75], ["Pt", "4e", 0, 0, 0.3822]], "relaxed_in": "r²SCAN", "starting_structure": "a calculated one from the Alexandria database"}, "values": {"sites": {"Ba": {"Vzz_1e21_V_per_m2": 7.14, "asymmetry": 0.0, "isotope": "137Ba", "quadrupole_coupling_size_MHz": 40.8, "highest_NQR_line_MHz": 20.4}, "Sc": {"Vzz_1e21_V_per_m2": 2.46, "asymmetry": 0.0, "isotope": "45Sc", "quadrupole_coupling_size_MHz": 13.1, "highest_NQR_line_MHz": 2.8}, "Mg": {"Vzz_1e21_V_per_m2": 0.81, "asymmetry": 0.0, "isotope": "25Mg", "quadrupole_coupling_size_MHz": 3.91, "highest_NQR_line_MHz": 1.17}, "Pt": {"Vzz_1e21_V_per_m2": -24.2, "asymmetry": 0.65, "Vzz_axis": "along c (towards a neighbouring Pt)"}}}, "ground_state": {"method": "r²SCAN", "program": "dft", "energy_above_hull_meV_per_atom": 42, "magnetic_order": "none"}, "notes_on_the_results": {"notes": ["By Löwdin's projections in the DFT code, Pt's d orbitals hold 9.20 electrons, and dxy + dx²−y² − (dxz + dyz)/2 − dz² is +0.06, with z along the axis of Vzz. These counts move charge from anions to cations, so they compare only between sites with like neighbours, and to about 0.03 electron. A positive imbalance makes Vzz more positive, but uneven p orbitals, which aren't counted, often outweigh it.", "The gradient at Pt is what is left of large parts that cancel.", "At Ba, Sc and Mg, a coarser mesh of k-points may change the gradient by up to a quarter, or by 0.04 × 10²¹ V/m² where it is small."]}, "run_times": {"this_property": ["r²SCAN single point with electric field gradients (5 atoms, 4,000 k-points): 50 s on 4 vCPUs (Intel Xeon).", "r²SCAN single point with electric field gradients on a coarser k-mesh as a check (5 atoms, 1,600 k-points): 40 s on 4 vCPUs (Intel Xeon).", "r²SCAN single point (5 atoms, 800 k-points): 21 s on 4 vCPUs (AMD EPYC).", "Together these used 7.4 vCPU-minutes."]}}